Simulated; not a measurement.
{"formula": "HfCo6Al5", "space_group": "Cmmm", "property": "altermagnetism and spin splitting", "method": {"name": "r²SCAN", "program": "dft", "known_error": "Its classing of a given order agreed with a second analysis for all 137 antiferromagnets in our tests, so it is as sure as the calculated order and structure."}, "notes": ["The values leave out spin–orbit coupling.", "The remaining notes are on the crystal's structure and ground state.", "r²SCAN puts the magnetic metals Cr, Fe and Co too low in energy beside many of their compounds, so one that has been made can seem unstable, most of all where that element is among its competing phases.", "r²SCAN can give a metal moments that are too large, or that the real one lacks, and can choose the wrong order."], "values": {"is_altermagnet": false, "largest_spin_moment_within_a_sphere_μB": 0.79}, "structure": {"cell": {"a": 4.129, "b": 12.391, "c": 5.717}, "sites": [["Hf", "2a", 0, 0, 0], ["Co", "4l", 0, 0.5, 0.261], ["Co", "8n", 0, 0.1695, 0.2569], ["Al", "2d", 0, 0, 0.5], ["Al", "4i", 0, 0.3303, 0], ["Al", "4j", 0, 0.3343, 0.5]], "relaxed_in": "r²SCAN", "starting_structure": "a calculated one from the Alexandria database"}, "ground_state": {"method": "r²SCAN", "program": "dft", "energy_above_hull_meV_per_atom": 42, "magnetic_order": "antiferromagnetic"}, "notes_on_the_results": {"notes": ["In the calculated order, spins are opposed in all of the Co1–Co1 pairs at 2.73 Å and in all of the Co2–Co2 pairs at 2.78 Å. An element's sites are numbered as they come in the structure. The real crystal's pattern can be another.", "It isn't an altermagnet, since an inversion takes one spin's atoms to the other's, which makes the two spins' bands the same at every k-point. None of the orders that were searched is one."]}}